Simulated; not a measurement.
{"formula": "Sc2Pd2Bi", "space_group": "P4/mbm", "property": "optical response and colour of a metal", "method": {"name": "r²SCAN", "program": "dft", "known_error": "In our tests on 21 metals, its reflectance near 633 nm missed the measured one by 4 percentage points in the median, but by 19 to 28 in copper, TiN and AuAl₂, and in an earlier test by 38 in VN."}, "notes": ["The spectrum is that of independent particles, without local fields or spin–orbit coupling. The free electrons' damping isn't calculated, but taken as 0.1 eV. The transitions between bands are smeared by 0.1 eV, and their lifetimes, which would smooth peaks and dips, are left out.", "A reflectance is a flat surface's at normal incidence, and the colour is that of its mirror reflection in daylight. They and ε are means over polarisations. The film is free-standing and has that mean ε, and the sunlight is AM1.5G. The sphere is far smaller than the wavelength, and a value for a range is a mean over photon energy.", "The lowest plasmon is taken as the first energy at which ε₁ rises through zero with an ε₂ under 2, or under 5 if that zero is sharp. The strongest peak of energy loss can lie far higher. Over 8 eV ε₁ often grazes zero, so the plasmon can be many eV wide, and another zero could have counted. Its energy hasn't been tested against measurement."], "structure": {"cell": {"a": 7.65, "c": 3.381}, "sites": [["Sc", "4g", 0.1644, 0.6644, 0], ["Pd", "4h", 0.3724, 0.8724, 0.5], ["Bi", "2b", 0, 0, 0.5]], "relaxed_in": "r²SCAN", "starting_structure": "a calculated one from the Open Quantum Materials Database"}, "values": {"unscreened_plasma_energy_of_free_electrons_eV": 4.57, "least_unscreened_plasma_energy_over_polarisations_eV": 3.1, "polarisation_of_plasmon_and_onset": "along c", "lowest_plasmon_eV": 12.17, "interband_onset_eV": null, "reflectance_percent": {"450 nm": 55, "550 nm": 59, "633 nm": 60, "650 nm": 60}, "permittivity_at_633_nm": {"ε1": -0.89, "ε2": 23}, "interband_ε2": {"0.5 eV": 31, "0.75 eV": 32, "1 eV": 37, "1.25 eV": 29, "1.5 eV": 25, "2 eV": 23, "3 eV": 14, "5 eV": 10}, "plasmonic_quality_−ε1/ε2_at_633_nm": 0.04, "colour_CIELAB": {"L*": 81, "a*": 0, "b*": 3, "C*": 3}, "sunlight_absorbed_by_an_opaque_piece_percent": 39, "daylight_through_a_10_nm_film_percent": 21, "width_of_hyperbolic_range_eV": 0.12, "absorption_of_a_small_sphere_in_water_um2_per_um3": {"400 to 700 nm": 15, "700 to 1350 nm": 4.1}, "mean_interband_ε2_from_800_to_2500_nm": 31}, "ground_state": {"method": "r²SCAN", "program": "dft", "energy_above_hull_meV_per_atom": 91, "magnetic_order": "none"}, "notes_on_the_results": {"notes": ["The free electrons' plasma energy is 4.57 eV (3.1 across c and 6.6 along c). The plasmon is given for light polarised along c, where the crystal conducts best. That polarisation's ε₁ first rises through zero at 4.59 eV, but with an ε₂ of 7.4 that is too damped to count as a plasmon. The lowest zero that is sharp, or has little loss, is the plasmon at 12.17 eV.", "Up to 8 eV, the mean ε₂ of the transitions between bands has a local peak of 39 at 1.0 eV. For light polarised along c, the ε₂ of the transitions between bands is already over 1 at 0.3 eV, the lowest energy that is looked at, so no onset is given. A clear window, in which it stays under 1 just above the plasmon, is looked for only where the plasmon lies under 5 eV.", "At 633 nm, by axis, ε is 4.6 + 27i across c and −12 + 15i along c. Depending on the polarisation, it reflects 56% across c and 68% along c, a contrast of 12 points.", "The absorption of a small sphere of it in water has no strong, clear peak between 0.5 and 5 eV, but rises to 51 μm² per μm³ by 5 eV. The sphere's plasmon needs ε₁ near −3.5 and a small ε₂.", "From 0.64 eV to 0.76 eV the crystal is hyperbolic: ε₁ is negative for one polarisation and positive for another, and in both larger in size than ε₂. The loss matters least at 0.68 eV, where ε is 27 + 24i across c and −92 + 57i along c. Its lower end is set by the positive ε₁, and just beyond it ε is 21 + 22i across c. Its upper end is set by the positive ε₁, and just beyond it ε is 32 + 33i across c."]}, "run_times": {"this_property": ["r²SCAN single point with independent-particle optics (10 atoms, 288 k-points, 144-point k-mesh for the optics, 174 bands, k·p interpolation between the k-points): 2.4 min on 4 vCPUs (AMD EPYC)."]}}